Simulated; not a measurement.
{"formula": "C18H10N4O4Zn", "space_group": "P-1", "property": "Bader charges", "method": {"name": "r²SCAN+rVV10, with Bader's analysis of the density", "program": "our DFT code", "known_error": "In our tests on over 100 crystals, our DFT code's and VASP's mean charges of an element differed by 0.01 e in the median, and by about 0.3 e at most, in perchlorates, where our DFT code's match a calculation with all the electrons."}, "notes": ["Sites are numbered by element in the order of the structure's list, and are given only where an element's atoms differ by 0.05 e or more.", "A Bader charge is not an oxidation state: in a salt it's usually smaller, and in an alloy it also counts how the atoms share the space.", "Our own script averages the atoms' charges, and gives any maximum of the density on a bond between two like atoms of a non-metal or metalloid to those atoms.", "The remaining notes are on the crystal's structure and ground state.", "The gap in r²SCAN+rVV10 is typically 20 to 30% too narrow, by our tests."], "structure": {"cell": {"a": 6.723, "b": 8.158, "c": 14.003, "alpha": 103.33, "beta": 97.67, "gamma": 95.42}, "sites": [["Zn", "2i", 0.1216, 0.5028, 0.403], ["C", "2i", 0.0048, 0.5962, 0.8065], ["C", "2i", 0.024, 0.0834, 0.518], ["C", "2i", 0.0232, 0.2022, 0.4525], ["C", "2i", 0.0392, 0.7175, 0.9868], ["C", "2i", 0.0765, 0.8294, 0.1533], ["C", "2i", 0.099, 0.0929, 0.8607], ["C", "2i", 0.1125, 0.6175, 0.9023], ["C", "2i", 0.1382, 0.2053, 0.0273], ["C", "2i", 0.1786, 0.327, 0.2078], ["C", "2i", 0.2371, 0.4351, 0.736], ["C", "2i", 0.2486, 0.2268, 0.1265], ["C", "2i", 0.2879, 0.5391, 0.9124], ["C", "2i", 0.3504, 0.4461, 0.829], ["C", "2i", 0.3901, 0.7866, 0.4066], ["C", "2i", 0.4222, 0.1492, 0.1462], ["C", "2i", 0.4391, 0.2813, 0.3193], ["C", "2i", 0.4835, 0.8236, 0.7569], ["C", "2i", 0.506, 0.9566, 0.4541], ["O", "2i", 0.0405, 0.8458, 0.6373], ["O", "2i", 0.0969, 0.3593, 0.4978], ["O", "2i", 0.3113, 0.7065, 0.4649], ["O", "2i", 0.3713, 0.733, 0.3151], ["N", "2i", 0.0687, 0.5067, 0.7251], ["N", "2i", 0.1453, 0.7352, 0.0778], ["N", "2i", 0.2062, 0.1094, 0.9495], ["N", "2i", 0.2746, 0.3539, 0.3017], ["H", "2i", 0.0651, 0.1353, 0.5976], ["H", "2i", 0.1483, 0.0153, 0.7966], ["H", "2i", 0.162, 0.8437, 0.2269], ["H", "2i", 0.2849, 0.3684, 0.6684], ["H", "2i", 0.3702, 0.5558, 0.9866], ["H", "2i", 0.3485, 0.8784, 0.7371], ["H", "2i", 0.4035, -0.0118, 0.5919], ["H", "2i", 0.4795, 0.0691, 0.0856], ["H", "2i", 0.4854, 0.3832, 0.8323], ["H", "2i", 0.5119, 0.3054, 0.3962]], "relaxed_in": "r²SCAN+rVV10", "starting_structure": "a measured one from the Crystallography Open Database"}, "values": {"mean_charges_e": {"Zn": 1.34, "C": 0.43, "O": -1.26, "N": -1.3, "H": 0.11}, "charges_of_unlike_sites_e": {"C1": 0.54, "C2": -0.02, "C3": 1.7, "C4": 0.56, "C5": 0.57, "C6": 0.58, "C7": 0.01, "C8": 0.55, "C9": 0.56, "C10": 0.56, "C11": 0.0, "C12": -0.02, "C13": -0.01, "C14": 1.7, "C15": -0.02, "C16": 0.56, "C17": -0.01, "C18": -0.05, "N1": -1.34, "N2": -1.26, "N3": -1.27, "N4": -1.33, "H1": 0.07, "H2": 0.11, "H3": 0.15, "H4": 0.13, "H5": 0.09, "H6": 0.11, "H7": 0.09, "H8": 0.12, "H9": 0.13, "H10": 0.15}, "mean_basin_volumes_Å3": {"Zn": 10.3, "C": 9.2, "O": 16.5, "N": 14.7, "H": 6.0}}, "ground_state": {"method": "r²SCAN+rVV10", "program": "our DFT code", "energy_above_hull_meV_per_atom": 223, "magnetic_order": "none"}, "notes_on_the_results": {"notes": ["The remaining notes are on the crystal's structure and ground state.", "Its volume ends 8% smaller than in the measured structure from which it began. The calculation leaves out thermal and zero-point expansion."]}, "run_times": {"this_property": ["Our DFT code, r²SCAN+rVV10 single point with Bader charges (74 atoms, 64 k-points): 62 s on 16 vCPUs (AMD EPYC)."]}}